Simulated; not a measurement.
{"formula": "La2RhIrAs2O2", "space_group": "P-4m2", "property": "band gap", "method": {"name": "HSE06, without phonons or spin–orbit coupling, but for the values that name the coupling", "program": "dft", "known_error": "In our tests HSE06 closed several narrow gaps, of up to 0.3 eV, and an optical one of 0.75 eV. A zero can also be false where the real crystal has a lower symmetry."}, "notes": ["The calculation keeps the crystal's symmetry, so it could miss a gap that needs orbitals or charges to order, or atoms to pair."], "values": {"band_gap_eV": 0.0, "band_gap_with_spin_orbit_eV": 0.0}, "structure": {"cell": {"a": 4.091, "c": 8.684}, "sites": [["La", "2g", 0, 0.5, 0.36], ["Rh", "1a", 0, 0, 0], ["Ir", "1b", 0.5, 0.5, 0], ["As", "2g", 0, 0.5, 0.8435], ["O", "1c", 0.5, 0.5, 0.5], ["O", "1d", 0, 0, 0.5]], "relaxed_in": "r²SCAN", "starting_structure": "a calculated one from the Open Quantum Materials Database"}, "ground_state": {"method": "r²SCAN", "program": "dft", "energy_above_hull_meV_per_atom": 0, "band_gap_eV": 0.0, "band_gap_with_spin_orbit_eV": 0.0, "magnetic_order": "none"}, "notes_on_the_results": {"notes": ["When HSE06 is made self-consistent with spin–orbit coupling, there is still no gap."]}, "run_times": {"this_property": ["HSE06 single point with band energies (8 atoms, 147 k-points, bands at 10 k-points): 29 s on 16 vCPUs (AMD EPYC).", "HSE06 single point (8 atoms, 147 k-points): 18 s on 16 vCPUs (AMD EPYC).", "r²SCAN+SOC single point with band energies (8 atoms, 192 k-points, with a search for the band edges over many further k-points): 23 s on 16 vCPUs (AMD EPYC).", "HSE06+SOC single point with band energies (8 atoms, 147 k-points, bands at 4 k-points): 4.1 min on 16 vCPUs (AMD EPYC).", "Together these used 84 vCPU-minutes."]}}